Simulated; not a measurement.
{"formula": "In2AlAs3", "space_group": "I-4m2", "property": "dielectric response", "method": {"name": "r²SCAN perturbation theory for the field, and r²SCAN+rVV10 finite displacements for the vibrations, at 0 K", "program": "dft", "known_error": "In our tests against measurements, in r²SCAN, electronic permittivities of main-group and closed-shell compounds were typically 4% too high (65 crystals), and static ones under 20 were 4% off (85, mostly measured at room temperature)."}, "notes": ["In our tests on crystals that have gaps under 1.5 eV and no Pb or Bi, the electronic permittivity was up to 40% off.", "The indices and the reflectance, at normal incidence, hold well below the gap and above the vibrations, and the polarisability is by Clausius and Mossotti's relation. A single permittivity is a mean over directions, and the single index and the reflectance follow from the mean electronic permittivity. The principal indices are listed lowest first, and the birefringence is their spread.", "Tensors have x along a and y in the plane of a and b, and a Born tensor is that of the atom at its site's listed position, with a row for each direction of the field. An element's sites are numbered in the structure's order.", "The listed frequencies are harmonic, at Γ and transverse, with each degenerate set given once. Stability away from Γ wasn't calculated.", "The static permittivity is for a cell that keeps its shape, so it leaves out any part from a piezoelectric strain."], "caution": "Some of these results are doubtful; see the notes after them.", "structure": {"cell": {"a": 4.196, "c": 17.837}, "sites": [["In", "4e", 0, 0, 0.3374], ["Al", "2a", 0, 0, 0], ["As", "2c", 0, 0.5, 0.25], ["As", "4f", 0, 0.5, 0.5742]], "relaxed_in": "r²SCAN+rVV10", "starting_structure": "a calculated one, made by putting other elements into a structure from the Materials Project or the Crystallography Open Database and relaxing it with the learned potential PET-OMat"}, "values": {"static_permittivity": 13.1, "electronic_permittivity": 10.6, "ionic_permittivity": 2.54, "refractive_index": 3.25, "principal_refractive_indices": [3.236, 3.256, 3.256], "birefringence": 0.019, "reflectance_below_the_gap": 0.28, "electronic_polarisability_Å3_per_formula_unit": 28.5, "static_permittivity_tensor": [[13.2, 0, 0], [0, 13.2, 0], [0, 0, 12.9]], "electronic_permittivity_tensor": [[10.6, 0, 0], [0, 10.6, 0], [0, 0, 10.5]], "born_charges_e": [{"site": "In", "mean": 2.51, "tensor": [[2.4, 0, 0], [0, 2.54, 0], [0, 0, 2.58]]}, {"site": "Al", "mean": 2.22, "tensor": [[2.32, 0, 0], [0, 2.32, 0], [0, 0, 2.02]]}, {"site": "As1", "mean": -2.4, "tensor": [[-2.37, 0, 0], [0, -2.37, 0], [0, 0, -2.44]]}, {"site": "As2", "mean": -2.42, "tensor": [[-2.61, 0, 0], [0, -2.28, 0], [0, 0, -2.37]]}], "infrared_active_frequencies_cm-1": [52, 78, 166, 216, 219, 227, 330, 352], "permittivity_that_each_adds": [0.0, 0.17, 0.12, 0.26, 0.68, 0.51, 0.62, 0.18], "other_optical_frequencies_cm-1": [136, 226], "highest_polar_longitudinal_frequency_cm-1": 362}, "ground_state": {"method": "r²SCAN+rVV10", "program": "dft", "energy_above_hull_meV_per_atom": 13, "magnetic_order": "none"}, "notes_on_the_results": {"notes": ["The least direct gap is only 0.83 eV in r²SCAN, whose gaps are usually too narrow, so the electronic permittivity and the figures that follow from it may be too large. In our tests r²SCAN's ε∞ was 7% above measurement in GaAs, but 29% in Cu₂O, whose band edge has d states.", "Of the 2.54 that the ions add to the mean permittivity, 0.68 comes from the vibration at 219 cm⁻¹ (kinetic energy 65% As and 35% In), 0.62 from that at 330 cm⁻¹ (73% Al and 27% As) and 0.51 from that at 227 cm⁻¹ (65% As and 35% In). The lowest vibration that adds 0.1 or more is at 78 cm⁻¹ (61% As, 21% Al and 19% In), and adds 0.17. The polar vibrations' mean frequency, weighted by what each adds and taken over inverse squares, is 191 cm⁻¹.", "The lowest optical vibration's kinetic energy is 68% In and 32% As, and the highest one's 86% Al and 14% As.", "The remaining notes are on the crystal's structure and ground state.", "At its size, the gap in r²SCAN+rVV10 is typically 20 to 40% too narrow, by our tests, and can be under half the real one."]}, "run_times": {"this_property": ["r²SCAN+rVV10 finite-difference Γ-point phonons with their ground state (6 atoms, 144 k-points): 33 s on 16 vCPUs (AMD EPYC).", "r²SCAN DFPT permittivity and Born charges with their ground state (6 atoms, 144 k-points, 576-point k-mesh for the density and further k-points of its own for the field's response): 2.1 min on 4 vCPUs (AMD EPYC).", "Together these used 17 vCPU-minutes."]}}